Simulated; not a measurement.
{"formula": "GdBiO4", "space_group": "C2/c", "property": "electronic permittivity and Born charges", "method": {"name": "HSE06 perturbation theory, with the ions held, on the structure from r²SCAN, in its magnetic order", "program": "dft", "known_error": "In our tests of HSE06 on 15 magnetic insulators, beside four in which it gave no value or didn't finish, the electronic permittivity was typically 6% from the measured one, and no crystal's mean error was much over 10%, except in two compounds of Eu, whose values were 20 and 51% too high."}, "notes": ["The indices and the reflectance, at normal incidence, hold well below the gap and above the vibrations, and the polarisability is by Clausius and Mossotti's relation. A single permittivity is a mean over directions, and the single index and the reflectance follow from the mean electronic permittivity. The principal indices are listed lowest first, and the birefringence is their spread.", "Tensors have x along a and y in the plane of a and b, and a Born tensor is that of the atom at its site's listed position, with a row for each direction of the field. An element's sites are numbered in the structure's order.", "The structure's stability wasn't tested in HSE06.", "The values leave out spin–orbit coupling.", "The remaining notes are on the crystal's structure and ground state.", "The gap in r²SCAN is typically 20 to 30% too narrow, by our tests.", "r²SCAN can choose the wrong magnetic order, or give one to a crystal that really has none."], "caution": "Some of these results are doubtful; see the notes after them.", "structure": {"cell": {"a": 7.266, "b": 11.217, "c": 5.268, "beta": 130.63}, "sites": [["Gd", "4e", 0, 0.1359, 0.25], ["Bi", "4e", 0, 0.6015, 0.25], ["O", "8f", 0.1711, 0.2831, 0.6674], ["O", "8f", 0.2429, 0.4719, 0.2311]], "relaxed_in": "r²SCAN", "starting_structure": "a guess, made by putting other elements into another crystal's structure, and relaxing or resizing it with learned potentials"}, "values": {"electronic_permittivity": 4.86, "refractive_index": 2.21, "principal_refractive_indices": [2.134, 2.177, 2.301], "birefringence": 0.167, "reflectance_below_the_gap": 0.141, "electronic_polarisability_Å3_per_formula_unit": 10.9, "electronic_permittivity_tensor": [[5.06, 0, -0.35], [0, 4.74, 0], [-0.35, 0, 4.79]], "born_charges_e": [{"site": "Gd", "mean": 4.22, "tensor": [[4.49, 0, 0.09], [0, 3.85, 0], [0.58, 0, 4.32]]}, {"site": "Bi", "mean": 4.79, "tensor": [[4.87, 0, -0.46], [0, 5.04, 0], [-1.05, 0, 4.47]]}, {"site": "O1", "mean": -2.21, "tensor": [[-2.62, 0.19, 0.16], [0.37, -2.26, -0.53], [0.07, -0.32, -1.74]]}, {"site": "O2", "mean": -2.3, "tensor": [[-2.06, 0.18, 0.02], [0.2, -2.18, -0.05], [0.17, -0.17, -2.65]]}]}, "ground_state": {"method": "r²SCAN", "program": "dft", "energy_above_hull_meV_per_atom": 6, "magnetic_order": "antiferromagnetic"}, "notes_on_the_results": {"notes": ["Where the gap without exact exchange is narrow or closed, as it is here, HSE06's electronic permittivity can be far off. In our test on PbS, as HSE06 relaxed it, it was 24% too low.", "The remaining notes are on the crystal's structure and ground state.", "The crystal lies 6 meV per atom above another structure of this formula, one built by analogy with a form of PrBiO₄, in space group P2_1/c."]}, "run_times": {"this_property": ["HSE06 single point (12 atoms, 48 k-points, spin-polarised): 47 s on 16 vCPUs (AMD EPYC).", "HSE06 DFPT permittivity and Born charges with their ground state, 2 runs (12 atoms, spin-polarised): 18 min (48 k-points) and 57 min (189 k-points) on 32 vCPUs (AMD EPYC).", "PBEsol single point, 2 runs (12 atoms, spin-polarised): 17 s (60 k-points) and 47 s (224 k-points) on 4 vCPUs (AMD EPYC).", "PBEsol single point with band energies (12 atoms, 224 k-points, bands at 215 k-points, spin-polarised): 27 s on 16 vCPUs (AMD EPYC).", "PBEsol single point with band energies (12 atoms, 224 k-points, bands at 10 k-points, spin-polarised): 41 s on 4 vCPUs (AMD EPYC).", "Together these used 41 vCPU-hours."]}}